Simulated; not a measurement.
{"formula": "BaF2", "space_group": "Fm-3m", "property": "relaxed structure and ground state", "method": {"name": "rev-vdW-DF2", "program": "VASP 6.6.1", "in_general": "The crystal is relaxed with density functional theory in VASP, a plane-wave PAW code, using rev-vdW-DF2, a nonlocal van der Waals functional, with spin. DFT starts from a learned potential's guess (PET-MAD or PET-OMat) where that lies near the starting structure, and from the starting structure too where the guess goes far. A few collinear magnetic orders are tried wherever a moment survives, and the relaxation keeps the starting symmetry unless such an order lowers it. All this is at 0 K, for perfectly ordered crystals, without zero-point energy, spin–orbit coupling or a Hubbard U. VASP gives the energies, forces and stresses, and our own optimiser moves the atoms and the cell, with the stress corrected for the finite cutoff."}, "structure": {"cell": {"a": 6.192}, "sites": [["Ba", "4a", 0, 0, 0], ["F", "8c", 0.25, 0.25, 0.25]], "relaxed_in": "rev-vdW-DF2", "starting_structure": "a measured one from the Crystallography Open Database", "before_relaxation": {"space_group": "Fm-3m", "cell": {"a": 6.2}, "sites": [["Ba", "4a", 0, 0, 0], ["F", "8c", 0.25, 0.25, 0.25]]}}, "values": {"volume_Å3_per_atom": 19.79, "density_g_per_cm3": 4.9, "formation_energy_eV_per_atom": -4.03, "band_gap_eV": 6.57, "least_direct_gap_eV": 6.67, "magnetic_order": "none"}, "measured": ["Measured at an unlisted temperature: a = 6.200 Å (Wyckoff, Crystal Structures, volume 1, 1963; COD 9009004). The relaxed volume is 0.4% smaller."], "notes_on_the_results": {"notes": ["Relaxed BaF₂: space group Fm-3m, 3 atoms in the primitive cell, 19.79 Å³ per atom, 4.90 g/cm³", "Neighbours: Ba has 8 F at 2.68 Å [BaF₈ cube]. F has 4 Ba at 2.68 Å.", "Formation energy: −4.030 eV per atom, from bcc Ba (space group Im-3m) and F₂ molecules.", "Magnetism: no moments survive from a start with parallel spins.", "Band gap (rev-vdW-DF2): 6.57 eV, indirect, from a point near k = (0.46, 0.46, 0) to Γ. The least direct gap is 6.67 eV, at Γ. Here k is in the reciprocal axes of the conventional cell."]}, "run_times": {"this_calculation": ["VASP, rev-vdW-DF2 single point, 2 runs (3 atoms): 16 s (4×4×4 k-mesh, spin-polarised, light settings) and 23 s (7×7×7 k-mesh) on 16 vCPUs (Intel Xeon).", "The learned potential PET-OMat, finite-difference Hessian to precondition DFT's relaxation (3 atoms): 7 s on 4 vCPUs (AMD EPYC).", "VASP, rev-vdW-DF2 relaxation (3 atoms, 4×4×4 k-mesh, 3 steps): 24 s on 16 vCPUs (AMD EPYC).", "VASP, rev-vdW-DF2 single point with band energies (3 atoms, 6×6×6 k-mesh, bands at 57 k-points): 27 s on 16 vCPUs (AMD EPYC).", "Together these used 24 vCPU-minutes."]}}